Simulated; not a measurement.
{"formula": "Mg2(SeO3)F2", "space_group": "Pnma", "property": "point defect", "of": {"defect": "interstitial Mg"}, "method": {"name": "HSE06 supercell at one k-point, with the atoms held where r²SCAN left them after a search in PBEsol, and corrected for its size", "program": "VASP 6.6.1, with our DFT code for the band gap and the permittivities, and pydefect 0.10.1 for the correction"}, "notes": ["Charges from +2 to −4 were calculated, in a supercell of 128 atoms whose images lie 12.4 Å apart. There, at one mean-value k-point, away from Γ, VASP relaxed 15 defect structures with PBEsol, and then, with r²SCAN, the best at each charge that the defect held. A relaxation stops, often at its first step in the second functional, once it is predicted to gain under 4 meV more in the first or 8 meV in the second, and that gain is counted. One that runs out of steps may have up to 50 meV left. The size correction (after Kumagai and Oba) uses a static permittivity of 5.6 to 7.3 by axis.", "Only its likeliest places were calculated, so a lower one may have been missed. Only the nearest neighbours are listed, so longer bonds may be left out.", "The remaining notes are on the crystal's structure and ground state.", "The gap in r²SCAN is typically 20 to 30% too narrow, by our tests."], "caution": "Some of these results are doubtful; see the notes after them.", "structure": {"cell": {"a": 7.156, "b": 10.107, "c": 5.193}, "sites": [["Mg", "8d", 0.0938, 0.0629, 0.2469], ["Se", "4c", 0.3193, 0.25, 0.8477], ["O", "4c", 0.163, 0.25, 0.1027], ["O", "8d", 0.0407, 0.621, 0.4273], ["F", "8d", 0.159, 0.5417, 0.9251]], "relaxed_in": "r²SCAN", "starting_structure": "a guess, made by putting other elements into another crystal's structure, and relaxing or resizing it with learned potentials"}, "values": {"host_band_gap_eV": 6.81, "stable_charges": [2, 0], "further_charges_may_be_stable": true, "transition_levels": [{"charges": "+2/0", "above_valence_band_eV": 3.58, "below_conduction_band_eV": 3.23}]}, "ground_state": {"method": "r²SCAN", "program": "our DFT code", "energy_above_hull_meV_per_atom": 0, "magnetic_order": "none"}, "notes_on_the_results": {"notes": ["VASP then ran HSE06 on seven of the defect's structures and on the perfect cell, with the atoms held. Those are the states that were stable in r²SCAN or might become so, and the hybrid hasn't tested any other charge. The valence-band top is the perfect cell's highest level, moved by r²SCAN's step from its k-point to the true top, and the gap of 6.8 eV is HSE06's by our DFT code.", "The study in r²SCAN has these doubts. A charge more negative than 0 would be unusual for this defect, and isn't counted. Whether a charge more negative than 0 is stable isn't known, since that turns on an energy that this method can't give. The hybrid ran only on its structures, so a level beside a charge of −2 isn't settled here either.", "As the Fermi level rises through the gap, the defect's charge seems to go from +2 to 0, then −2, then −4. (+2/0) lies 3.58 eV above the valence-band top and 3.23 eV below the conduction-band bottom. It takes more than one electron at once, but there the charge +1 lies 0.08 eV higher, so near that a negative U isn't shown. (0/−2) isn't settled, and came out 4.93 eV above the valence-band top and 1.88 eV below the conduction-band bottom. It takes more than one electron at once (negative U), and there the charge −1 lies 0.21 eV higher. (−2/−4) isn't settled, and came out 5.60 eV above the valence-band top and 1.20 eV below the conduction-band bottom. It takes more than one electron at once, but there the charge −3 lies 0.07 eV higher, so near that a negative U isn't shown.", "Counting from the valence-band top, the study from r²SCAN's energies, in the same gap, has (+2/+1) at 3.49 eV; (+1/0) at 3.55 eV; (0/−2) at 4.87 eV; (−2/−3) at 5.40 eV; (−3/−4) at 5.58 eV. Not all of that study's levels are settled.", "At a charge of +2, it has 2 F at 1.95 Å and 2 O at 1.98 to 2.01 Å. At a charge of 0, it has 4 O at 1.85 to 2.14 Å and 2 F at 2.13 Å, and one Se atom has moved 0.8 Å away from it. At a charge of −2, it has 3 O at 1.84 to 2.00 Å, and 2 Se atoms have moved 0.9 Å away from it. At a charge of −4, it has 3 O at 1.86 to 1.90 Å, and one Se atom has moved 1.4 Å away from it.", "At a charge of −2 or −4 the defect has more electrons than its kind usually holds. The extra electrons may be trapped on the host's atoms beside it, and no run shows whether they would be lower if trapped far away.", "HSE06 often makes so wide a gap too narrow, by a few tenths of an eV or, in the widest, by over 2 eV, so levels may lie further from one edge or both than is given, and one just inside the true gap may be missed."], "on_the_method": {"known_error": "This sort of defect wasn't checked systematically, but donors' levels deeper than 0.1 eV were 0.3 eV from measured ones on average, and anion vacancies' 0.5 eV."}}, "run_times": {"this_property": ["Our DFT code, r²SCAN single point (32 atoms, 36 k-points): 8 s on 4 vCPUs (AMD EPYC).", "Our DFT code, HSE06 single point with band energies (32 atoms, 18 k-points, bands at 4 k-points): 2.4 min on 16 vCPUs (Intel Xeon).", "Our DFT code, r²SCAN single point with band energies (32 atoms, 64 k-points, bands at 4 k-points): 14 s on 16 vCPUs (Intel Xeon).", "Our DFT code, r²SCAN DFPT Γ-point phonons, permittivity and Born charges with their ground state (32 atoms, 36 k-points, further k-points of its own for the field's response): 78 s on 16 vCPUs (AMD EPYC).", "pydefect, finite-size charge corrections, 25 runs: 2 to 5 s each on 4 vCPUs (AMD EPYC), summing to 76 s.", "Its runs, timed or not, include those on the perfect crystal, and the semilocal search for the defect's structures."]}}